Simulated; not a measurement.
{"formula": "C14H20N2O4", "space_group": "C2/c", "property": "band gap", "method": {"name": "HSE06, without phonons or spin–orbit coupling, but for the values that name the coupling", "program": "dft", "known_error": "In our tests on crystals of molecules or rare-gas atoms, HSE06's gap was 2 to 4.6 eV narrower than our G₀W₀'s and 3.8 narrower than one measured band gap, though 0.3 above one edge of absorption."}, "notes": ["Coordinates of k are in the reciprocal axes of the conventional cell."], "caution": "The crystal's structure or ground state is in some doubt; see the notes after the results.", "values": {"band_gap_eV": 4.33, "gap_type": "indirect", "valence_top_at": "zone-boundary point k = (0.5, 0.5, 0)", "conduction_bottom_at": "zone-boundary point k = (1, 0, 0)", "least_direct_gap_eV": 4.36, "least_direct_gap_at": "zone-boundary point k = (1, 0, 0)", "band_gap_with_spin_orbit_eV": 4.33}, "structure": {"cell": {"a": 12.816, "b": 8.856, "c": 11.617, "beta": 99.97}, "sites": [["C", "8f", 0.0582, 0.2144, 0.2815], ["C", "8f", 0.1119, 0.2304, 0.9419], ["C", "8f", 0.1195, 0.0417, 0.7879], ["C", "8f", 0.1232, 0.3901, 0.985], ["C", "8f", 0.1327, 0.191, 0.8269], ["C", "8f", 0.1597, 0.302, 0.7436], ["C", "8f", 0.1777, 0.2474, 0.6248], ["H", "8f", 0.063, 0.0523, 0.4211], ["H", "8f", 0.0702, 0.3089, 0.3426], ["H", "8f", 0.0629, 0.4603, 0.9322], ["H", "8f", 0.1104, 0.2288, 0.2176], ["H", "8f", 0.1147, 0.3949, 0.0766], ["H", "8f", 0.103, 0.2079, 0.5735], ["H", "8f", 0.1359, 0.0135, 0.7021], ["H", "8f", 0.1991, 0.4375, 0.9732], ["H", "8f", 0.2067, 0.3418, 0.5796], ["H", "8f", 0.2339, 0.1539, 0.6312], ["O", "8f", 0.0835, 0.132, 0.0071], ["O", "8f", 0.166, 0.4387, 0.7642], ["N", "8f", 0.086, 0.0741, 0.343]], "relaxed_in": "r²SCAN+rVV10", "starting_structure": "a measured one from the Crystallography Open Database"}, "ground_state": {"method": "r²SCAN+rVV10", "program": "dft", "energy_above_hull_meV_per_atom": 166, "band_gap_eV": 3.31, "magnetic_order": "none"}, "notes_on_the_results": {"notes": ["Spin–orbit coupling doesn't change the gap in r²SCAN on this structure, and so is taken not to change HSE06's.", "The remaining notes are on the crystal's structure and ground state.", "Its volume ends 9% smaller and its cell's a ends 7% shorter than in the measured structure from which it began. The calculation leaves out thermal and zero-point expansion."]}, "run_times": {"this_property": ["HSE06 single point with band energies (80 atoms, 9 k-points, bands at 6 k-points): 57 s on 16 vCPUs (Intel Xeon).", "r²SCAN single point, 2 runs (80 atoms): 13 s (18 k-points) and 24 s (72 k-points) on 16 vCPUs (Intel Xeon).", "r²SCAN single point with band energies, 3 runs (80 atoms, 18 k-points): from 12 s (bands at 17 k-points) to 13 s (bands at 47 k-points) on 16 vCPUs (AMD EPYC), summing to 38 s.", "r²SCAN+SOC single point with band energies (80 atoms, 18 k-points, with a search for the band edges over many further k-points): 41 s on 16 vCPUs (Intel Xeon).", "Together these used 46 vCPU-minutes.", "Of these, the runs added for a study of the band edges with spin–orbit coupling (methods run: r²SCAN, r²SCAN+SOC) used 31 vCPU-minutes.", "A calculation may also rest on runs that weren't added for it."]}}